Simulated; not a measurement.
{"formula": "Ti16C5N3", "space_group": "Cm", "property": "relaxed structure and formation energy", "method": {"name": "r²SCAN", "program": "dft", "known_error": "On alloys and other crystals with few anions or none in our tests, it missed measured formation enthalpies by 0.05 eV per atom and volumes by 1.5% on average. Its competing phases and elements may have used any of our builds. Put on one zero, their energies agreed within 0.13 meV per atom in nine of ten, but about one magnetic run in fifty ended in another state."}, "notes": ["A learned potential took the relaxation's first steps, and DFT finished it. No distortion of lower symmetry was looked for, except any that an order of spins or orbitals brings, so the crystal may be unstable against one.", "The hull is built from a list of measured and predicted phases of these elements, in the same method. Most of those were relaxed by a learned potential and then loosely by DFT, which in a few left the potential's cell as it was.", "In our tests the cohesive energies of 22 transition metals missed by 0.4 eV per atom on average, and a compound carries its elements' errors in proportion.", "The states at the Fermi level are averaged over about 0.1 eV.", "A label such as Ti1 counts that element's sites, in the structure's order.", "The formation energy is relative to ω-Ti (lower in r²SCAN than its usual form), graphite and N₂ molecules.", "Our list of phases has no other structure of this formula, so none was compared."], "structure": {"cell": {"a": 10.431, "b": 6.018, "c": 9.84, "beta": 90.16}, "sites": [["Ti", "2a", 0, 0, 0], ["Ti", "2a", -0.0002, 0, 0.4978], ["Ti", "2a", 0.1615, 0, 0.2655], ["Ti", "2a", 0.3297, 0, 0.7732], ["Ti", "2a", 0.4913, 0, 0.0161], ["Ti", "2a", 0.5044, 0, 0.5119], ["Ti", "2a", 0.6624, 0, 0.2742], ["Ti", "2a", 0.8368, 0, 0.7599], ["Ti", "4b", 0.081, 0.2429, 0.7637], ["Ti", "4b", 0.2436, 0.2589, 0.5139], ["Ti", "4b", 0.2509, 0.2399, 0.0131], ["Ti", "4b", 0.4177, 0.254, 0.2626], ["C", "2a", 0.3285, 0, 0.1442], ["C", "2a", 0.6624, 0, 0.643], ["C", "2a", 0.8309, 0, 0.3875], ["C", "4b", 0.415, 0.2493, 0.8873], ["N", "2a", 0.1654, 0, 0.8873], ["N", "4b", 0.0815, 0.2503, 0.3872]], "relaxed_in": "r²SCAN", "before_relaxation": {"source": "a calculated one from the Alexandria database", "space_group": "Cm", "cell": {"a": 10.46, "b": 6.041, "c": 9.87, "beta": 90.16}, "sites": [["Ti", "2a", 0, 0, 0], ["Ti", "2a", 0.0003, 0, 0.4978], ["Ti", "2a", 0.1629, 0, 0.2656], ["Ti", "2a", 0.3298, 0, 0.7725], ["Ti", "2a", 0.492, 0, 0.0153], ["Ti", "2a", 0.5048, 0, 0.5113], ["Ti", "2a", 0.6635, 0, 0.2734], ["Ti", "2a", 0.8366, 0, 0.7601], ["Ti", "4b", 0.081, 0.2434, 0.7635], ["Ti", "4b", 0.2445, 0.2592, 0.5137], ["Ti", "4b", 0.251, 0.24, 0.013], ["Ti", "4b", 0.4184, 0.254, 0.2625], ["C", "2a", 0.3297, 0, 0.1441], ["C", "2a", 0.6629, 0, 0.6431], ["C", "2a", 0.8317, 0, 0.3869], ["C", "4b", 0.415, 0.2492, 0.887], ["N", "2a", 0.1655, 0, 0.887], ["N", "4b", 0.0824, 0.2504, 0.3867]]}}, "values": {"formation_energy_eV_per_atom": -0.986, "energy_above_hull_meV_per_atom": 34, "cohesive_energy_eV_per_atom": 6.29, "band_gap_eV": 0.0, "states_at_fermi_level_per_eV_per_atom": 0.63, "unenhanced_sommerfeld_coefficient_mJ_per_K2_per_mol_of_atoms": 1.49, "density_g_per_cm3": 4.67, "volume_Å3_per_atom": 12.87, "magnetic_order": "none", "dimensions_of_bonding": 3, "is_polar": true, "nearest_neighbours_Å": {"Ti–N": 2.05, "Ti–C": 2.07}, "neighbours": {"Ti1, Ti4, Ti9, Ti10 and Ti12": "1 N at 2.05 to 2.10 Å, 2 C at 2.07 to 2.13 Å and 12 Ti at 2.88 to 3.16 Å", "Ti2, Ti3, Ti6 and Ti7": "2 N at 2.05 to 2.10 Å, 1 C at 2.07 to 2.11 Å and 12 Ti at 2.84 to 3.16 Å", "Ti5 and Ti8": "3 C at 2.12 to 2.15 Å and 12 Ti at 2.89 to 3.13 Å", "Ti11": "2 C at 2.10 and 2.12 Å, 1 N at 2.10 Å and 12 Ti at 2.89 to 3.15 Å", "C1, C2, C3 and C4": "6 Ti at 2.07 to 2.15 Å [CTi₆ octahedron, angles 86 to 93°]", "N1 and N2": "6 Ti at 2.05 to 2.10 Å [NTi₆ octahedron, angles 87 to 93°]"}, "lowest_mixture_of_other_formulas": [{"formula": "Ti6CN2", "space_group": "P4_2/mnm", "share_of_atoms": 0.562, "formation_energy_eV_per_atom": -1.229, "structure_is_from": "Alexandria"}, {"formula": "Ti3C2", "space_group": "Fddd", "share_of_atoms": 0.365, "formation_energy_eV_per_atom": -0.903, "structure_is_from": "Alexandria"}, {"formula": "Ti", "share_of_atoms": 0.073}], "energy_above_that_mixture_meV_per_atom": 34}, "notes_on_the_results": {"notes": ["Through its 1 to 3 C and 0 to 2 N, each Ti shares edges with 1 to 3 Ti, and corners with 9 to 13 Ti (Ti–N/C–Ti 88 to 180°).", "The relaxed crystal is itself among the listed phases, one from Alexandria.", "No lower state came from starting with parallel or opposed spins."]}, "run_times": {"relaxation_and_ground_state": ["The learned potential PET-MAD, first guess at the structure, which DFT may not use (24 atoms): 12 s on 4 vCPUs (Intel Xeon).", "r²SCAN single point, 18 runs: from 15 s (24 atoms, 120 k-points, light settings) to 3.2 min (48 atoms, 60 k-points, spin-polarised, light settings) on 16 vCPUs (AMD EPYC), summing to 15 min.", "r²SCAN relaxation (24 atoms, 128 k-points, 5 steps): 37 s on 16 vCPUs (AMD EPYC).", "r²SCAN single point with band energies (24 atoms, 160 k-points, bands at 218 k-points): 76 s on 16 vCPUs (AMD EPYC).", "Together these used 4.5 vCPU-hours."]}}